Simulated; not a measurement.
{"material": "amorphous SiO₂/largely crystalline HfO₂ with an oxide layer of 50% Mg and 50% Sr", "family": "dipole layers between amorphous silica and largely crystalline hafnia", "design": {"dopant": "Mg", "codopant": "Sr", "share": 50}, "added_cations_1e14_per_cm2": {"Mg": 3.63, "Sr": 3.63}, "method": "Learned potentials made this structure. NEP89 quenched the two films, and PET-MAD relaxed them, and then, with every mass set to 25 u, melted the middle of the stack at 5000 K, held it at 3200 K for 4.5 ps, cooled it to 1400 K in 9 ps and then to 100 K, and relaxed it. r²SCAN at 500 eV (PAW, Γ point, dipole correction) then relaxed it for up to 12 steps, towards 0.12 eV/Å. Atoms tagged 0 stayed where the potentials put them, and those tagged 2 moved as one body. The undoped stacks' and crystalline oxides' values were calculated beforehand in the DFT code, with the same PAW files. A threshold shift is the vacuum step of a blank, which is the same stack with a layer of HfO₂, less this stack's.", "check_against_measurements": "This method missed its check: for six elements, differences between mean shifts were 0.32 V off, where 0.25 was allowed and predicting no change gives 0.44. That supports a large change's direction, and not its size. The other quantities are unchecked. Measured with Sr alone, in other stacks: the most negative of five caps of unknown dose (Kirsch et al., Applied Physics Letters, 2008), whose shifts were 0.25 to 0.6 V in size (Sivasubramani et al., VLSI Symposium 2007).", "limits": "There is no silicon channel, gate metal or fixed charge, and the layer was put at the interface by hand. The potentials have no explicit long-range electrostatics. PET-MAD's energies favour large dipoles more than r²SCAN's do, so it probably exaggerates differences between layers. The slab's free faces can set its gap. The melt's height is fixed by an assumed volume for each oxide, which the added thickness mostly repeats.", "note": "This is one small glass. Its step scatters from glass to glass by 0.6 to 1.2 V, depending on the layer, so only the mean of many is a prediction. A state's shares are as the DFT code divides it among the atoms, and another division would give other shares.", "zero_of_the_shifts": "The blank only adds HfO₂ to HfO₂, which should shift nothing, yet its vacuum step lies 0.26 ± 0.05 V from that of the stack with no layer, for an unknown cause. So the zero of these shifts is unsure by about that much, and those from the blank were mostly more negative than the measured ones.", "threshold_shift_of_all_cells_V": {"mean": -0.717, "standard_error": 0.08, "cells": 128, "mean_from_the_stack_with_no_layer": -0.452}, "r2SCAN": {"vacuum_step_hafnia_less_silica_eV": -1.184, "slab_gap_eV": 4.122, "highest_filled_state_shares": {"O": 0.95, "Si": 0.01, "Hf": 0.02, "Mg": 0.01, "Sr": 0.01}, "lowest_empty_state_shares": {"O": 0.58, "Si": 0.25, "Hf": 0.06, "Mg": 0.03, "Sr": 0.08}, "threshold_shift_V": -0.76, "largest_force_left_eV_per_angstrom": 0.064, "dopants": {"Mg": {"effective_coordination_number": 3.96, "oxygen_bond_angstrom": 1.975, "share_of_its_oxygens_on_Si": 0.44, "share_of_its_oxygens_on_Hf": 0.56}, "Sr": {"effective_coordination_number": 4.62, "oxygen_bond_angstrom": 2.546, "share_of_its_oxygens_on_Si": 0.68, "share_of_its_oxygens_on_Hf": 0.47}}, "Si_O_Si_bridges": 41, "oxygens_on_one_Si": 14, "O_O_bonds": 0}, "structure_from_the_learned_potentials": {"cell_angstrom": [10.5, 10.5, 29.0], "elements": "O O O O O Si Si O Si Si Si Si O O O O O O Si O O O Si O Si Si O Si Si O O O O O O Si O O O O Si O O O O Si Si Si O O O Si Si Si O O O O O O O Si O O O Si O O Si Si O O Hf Hf O Hf Hf O Hf O O O O O Hf O O O O Hf O O Hf Hf Hf Hf Hf O Hf O O Hf Hf O O O O O O O O Hf O O Hf O Hf O O O O O Hf O O Hf O O O O O Hf O O O O Hf O Hf O O O Hf O O O Mg Sr O O O Sr O Sr Mg Mg Mg O Sr O", "tags": "1110001010101101001111000100110001011100111010110101001111011100011100002121211222111211111221211111222121112222222222212111111221222111211212221111111111111111", "positions_angstrom": [[9.184, 1.689, 11.856], [0.478, 8.636, 9.032], [8.794, 7.245, 13.168], [3.056, 2.138, 5.495], [9.836, 2.84, 7.788], [6.588, 8.017, 8.745], [8.806, 5.874, 12.247], [6.633, 6.939, 7.54], [2.184, 8.3, 9.248], [5.746, 5.693, 7.052], [5.138, 3.51, 11.526], [9.728, 3.36, 6.234], [9.211, 9.78, 10.672], [3.672, 2.801, 11.629], [7.892, 8.933, 8.59], [1.176, 2.35, 12.365], [4.562, 0.267, 6.662], [6.863, 2.815, 7.728], [6.007, 6.346, 11.422], [9.308, 4.58, 13.032], [6.036, 3.162, 12.818], [6.312, 7.276, 10.131], [1.737, 2.535, 6.329], [1.404, 1.349, 7.405], [3.181, 6.99, 6.908], [0.315, 5.344, 10.322], [0.522, 5.616, 8.737], [4.098, 9.515, 7.529], [8.63, 0.064, 11.981], [2.1, 9.63, 16.181], [2.936, 9.624, 8.681], [5.341, 8.984, 8.418], [10.031, 4.957, 6.359], [9.463, 9.828, 13.213], [1.696, 6.51, 6.507], [0.082, 2.341, 11.201], [2.586, 8.126, 10.821], [2.794, 3.423, 14.09], [3.284, 7.019, 8.543], [5.412, 4.876, 8.414], [0.205, 7.093, 16.141], [0.565, 1.495, 9.911], [4.908, 5.141, 11.324], [1.871, 3.975, 7.097], [0.764, 7.936, 12.568], [6.883, 3.196, 6.133], [2.07, 7.116, 12.038], [2.746, 2.363, 12.882], [3.531, 8.483, 6.406], [3.083, 1.556, 16.554], [0.426, 2.668, 5.373], [9.997, 8.321, 13.431], [5.512, 3.273, 8.528], [0.095, 1.511, 8.36], [1.598, 5.751, 11.245], [9.606, 6.262, 10.874], [10.38, 3.812, 10.578], [7.334, 5.487, 11.756], [6.562, 4.777, 6.004], [3.154, 0.881, 13.428], [7.089, 0.041, 12.286], [9.418, 9.456, 9.102], [9.449, 0.382, 8.263], [4.343, 6.039, 6.328], [8.344, 2.953, 5.525], [9.451, 1.677, 15.876], [5.674, 2.906, 10.088], [3.043, 6.928, 13.268], [0.892, 5.282, 7.199], [4.426, 1.811, 6.286], [4.299, 2.592, 7.709], [5.72, 2.302, 5.438], [7.37, 1.819, 23.197], [0.196, 3.004, 19.336], [2.117, 0.676, 23.616], [0.366, 8.519, 19.439], [3.869, 1.826, 23.197], [5.596, 9.375, 20.029], [8.871, 0.399, 18.344], [2.114, 5.929, 23.624], [0.367, 3.079, 21.618], [9.117, 8.369, 23.566], [7.03, 1.509, 18.412], [5.629, 6.85, 19.506], [3.757, 2.994, 19.52], [5.622, 0.675, 23.62], [5.703, 7.347, 12.618], [3.892, 4.275, 17.898], [0.437, 4.656, 17.986], [7.454, 3.072, 19.496], [9.166, 1.79, 19.866], [0.365, 5.604, 21.81], [3.865, 7.079, 23.194], [2.494, 0.373, 18.003], [9.118, 9.737, 22.088], [5.695, 5.639, 17.704], [7.331, 8.066, 19.47], [7.362, 4.404, 17.921], [9.039, 5.689, 18.088], [1.996, 7.079, 19.416], [9.115, 5.927, 23.627], [0.366, 1.822, 23.197], [5.618, 9.74, 22.091], [7.316, 9.462, 18.013], [5.617, 5.931, 23.624], [2.258, 9.511, 19.921], [5.608, 3.913, 19.935], [2.141, 4.354, 19.943], [7.37, 0.354, 21.799], [5.616, 3.117, 23.571], [9.118, 3.114, 23.58], [2.116, 9.743, 22.088], [2.114, 8.37, 23.56], [0.366, 8.33, 21.607], [7.368, 7.076, 23.196], [0.366, 0.357, 21.802], [9.117, 4.486, 22.105], [7.376, 3.077, 21.618], [5.613, 8.372, 23.566], [4.066, 9.355, 17.849], [3.868, 8.331, 21.608], [9.73, 2.226, 17.472], [2.243, 5.531, 18.219], [3.878, 6.852, 17.744], [4.244, 1.221, 18.956], [3.387, 8.203, 16.246], [9.108, 4.357, 19.852], [7.372, 8.326, 21.61], [3.866, 5.603, 21.811], [5.318, 5.551, 15.754], [3.87, 0.357, 21.804], [5.617, 4.491, 22.102], [2.119, 3.117, 23.572], [8.784, 0.232, 16.253], [7.362, 6.902, 17.574], [10.352, 7.597, 17.635], [0.365, 7.078, 23.194], [1.867, 1.963, 19.153], [3.94, 8.121, 19.525], [9.116, 0.67, 23.618], [9.043, 9.501, 19.956], [7.369, 5.603, 21.81], [2.114, 4.49, 22.1], [3.869, 3.079, 21.615], [4.889, 8.444, 15.042], [0.39, 1.654, 15.166], [5.705, 0.082, 18.494], [7.553, 8.637, 15.734], [0.394, 10.216, 18.309], [9.07, 6.984, 19.624], [1.788, 6.627, 16.197], [4.879, 9.662, 12.58], [9.68, 5.85, 16.01], [4.682, 3.076, 15.467], [7.966, 3.066, 13.196], [2.066, 0.765, 15.086], [4.781, 6.596, 14.116], [10.31, 8.212, 15.03], [0.462, 4.047, 14.693], [8.49, 2.636, 15.012]]}, "structure_after_r2SCAN": {"cell_angstrom": [10.5, 10.5, 29.0], "elements": "O O O O O Si Si O Si Si Si Si O O O O O O Si O O O Si O Si Si O Si Si O O O O O O Si O O O O Si O O O O Si Si Si O O O Si Si Si O O O O O O O Si O O O Si O O Si Si O O Hf Hf O Hf Hf O Hf O O O O O Hf O O O O Hf O O Hf Hf Hf Hf Hf O Hf O O Hf Hf O O O O O O O O Hf O O Hf O Hf O O O O O Hf O O Hf O O O O O Hf O O O O Hf O Hf O O O Hf O O O Mg Sr O O O Sr O Sr Mg Mg Mg O Sr O", "tags": "1110001010101101001111000100110001011100111010110101001111011100011100002121211222111211111221211111222121112222222222212111111221222111211212221111111111111111", "positions_angstrom": [[8.971, 1.773, 11.69], [0.461, 8.632, 9.01], [8.534, 7.414, 12.913], [3.056, 2.138, 5.495], [9.836, 2.84, 7.788], [6.588, 8.017, 8.745], [8.645, 5.981, 12.123], [6.633, 6.939, 7.54], [2.157, 8.308, 9.233], [5.746, 5.693, 7.052], [4.918, 3.553, 11.447], [9.728, 3.36, 6.234], [9.17, 9.816, 10.644], [3.424, 2.908, 11.469], [7.892, 8.933, 8.59], [0.949, 2.423, 12.346], [4.562, 0.267, 6.662], [6.863, 2.815, 7.728], [5.856, 6.347, 11.368], [9.231, 4.749, 12.937], [5.744, 3.225, 12.786], [6.307, 7.271, 10.123], [1.737, 2.535, 6.329], [1.404, 1.349, 7.405], [3.181, 6.99, 6.908], [0.167, 5.391, 10.295], [0.522, 5.616, 8.737], [4.098, 9.515, 7.529], [8.43, 0.163, 11.837], [1.71, 9.601, 15.87], [2.936, 9.624, 8.681], [5.341, 8.984, 8.418], [10.031, 4.957, 6.359], [9.207, 9.99, 13.134], [1.696, 6.51, 6.507], [-0.091, 2.397, 11.138], [2.497, 8.15, 10.824], [2.601, 3.543, 13.954], [3.284, 7.019, 8.543], [5.412, 4.876, 8.414], [-0.224, 7.105, 15.931], [0.53, 1.544, 9.912], [4.732, 5.181, 11.202], [1.871, 3.975, 7.097], [0.529, 8.118, 12.45], [6.883, 3.196, 6.133], [1.834, 7.236, 12.045], [2.545, 2.471, 12.761], [3.531, 8.483, 6.406], [2.761, 1.515, 16.297], [0.426, 2.668, 5.373], [9.72, 8.474, 13.281], [5.512, 3.273, 8.528], [0.095, 1.511, 8.36], [1.372, 5.847, 11.3], [9.395, 6.307, 10.705], [10.222, 3.863, 10.513], [7.16, 5.452, 11.77], [6.562, 4.777, 6.004], [2.966, 0.98, 13.268], [6.872, 0.064, 12.023], [9.406, 9.457, 9.091], [9.449, 0.382, 8.263], [4.343, 6.039, 6.328], [8.344, 2.953, 5.525], [9.096, 1.716, 15.635], [5.593, 2.908, 10.09], [2.741, 7.1, 13.343], [0.892, 5.282, 7.199], [4.426, 1.811, 6.286], [4.299, 2.592, 7.709], [5.72, 2.302, 5.438], [6.896, 1.872, 22.927], [-0.261, 3.051, 19.066], [1.643, 0.728, 23.346], [-0.089, 8.562, 19.191], [3.396, 1.878, 22.927], [5.14, 9.43, 19.756], [8.418, 0.439, 18.072], [1.64, 5.982, 23.354], [-0.107, 3.132, 21.348], [8.643, 8.421, 23.296], [6.556, 1.553, 18.118], [5.158, 6.897, 19.294], [3.271, 3.014, 19.257], [5.148, 0.728, 23.35], [5.478, 7.35, 12.539], [3.399, 4.296, 17.64], [-0.016, 4.684, 17.703], [6.995, 3.096, 19.226], [8.696, 1.831, 19.595], [-0.109, 5.657, 21.54], [3.391, 7.132, 22.924], [2.05, 0.386, 17.728], [8.644, 9.789, 21.818], [5.231, 5.628, 17.578], [6.872, 8.118, 19.215], [6.924, 4.417, 17.662], [8.574, 5.732, 17.85], [1.544, 7.124, 19.185], [8.641, 5.98, 23.357], [-0.107, 1.874, 22.927], [5.145, 9.793, 21.822], [6.874, 9.503, 17.739], [5.143, 5.984, 23.354], [1.797, 9.57, 19.651], [5.138, 3.992, 19.616], [1.66, 4.386, 19.686], [6.896, 0.406, 21.529], [5.143, 3.17, 23.302], [8.644, 3.166, 23.31], [1.642, 9.795, 21.818], [1.64, 8.423, 23.29], [-0.108, 8.383, 21.337], [6.894, 7.129, 22.926], [-0.108, 0.41, 21.532], [8.643, 4.539, 21.835], [6.903, 3.129, 21.348], [5.14, 8.424, 23.296], [3.607, 9.371, 17.578], [3.394, 8.384, 21.338], [9.312, 2.266, 17.233], [1.781, 5.579, 17.978], [3.424, 6.878, 17.501], [3.779, 1.238, 18.744], [3.001, 8.189, 15.941], [8.646, 4.398, 19.586], [6.898, 8.378, 21.34], [3.392, 5.656, 21.541], [4.947, 5.548, 15.612], [3.397, 0.41, 21.534], [5.143, 4.544, 21.832], [1.645, 3.169, 23.302], [8.352, 0.302, 15.979], [6.893, 6.926, 17.385], [9.935, 7.596, 17.426], [-0.108, 7.131, 22.924], [1.408, 2.019, 18.817], [3.476, 8.17, 19.262], [8.642, 0.723, 23.348], [8.578, 9.554, 19.687], [6.895, 5.656, 21.54], [1.64, 4.542, 21.831], [3.395, 3.132, 21.345], [4.622, 8.496, 14.901], [0.074, 1.659, 15.012], [5.233, 0.114, 18.198], [7.17, 8.612, 15.514], [-0.062, 10.23, 18.024], [8.611, 7.03, 19.389], [1.334, 6.582, 15.961], [4.669, 9.706, 12.452], [9.187, 5.927, 15.768], [4.452, 3.057, 15.328], [7.712, 3.34, 13.031], [1.736, 0.754, 14.819], [4.524, 6.593, 14.007], [9.943, 8.282, 14.872], [0.246, 4.084, 14.674], [8.216, 2.734, 14.768]]}, "run_times": ["melt and quench of 2 cells with the learned potential PET-MAD, 64 runs (160 atoms): 1,977 to 6,755 s each on 4 vCPUs (AMD EPYC, Intel Xeon).", "r²SCAN relaxation, 128 runs (160 atoms): 87 to 1,146 s each on 16 vCPUs (AMD EPYC, Intel Xeon).", "HSE06 single point, 4 runs (160 atoms): 406 to 487 s each on 16 vCPUs (AMD EPYC)."]}